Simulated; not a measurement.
{"formula": "Hf3GeO8", "space_group": "I-42m", "property": "a calculation that gave no result", "of": {"calculation": "a search for hops in a learned potential", "settings": {"ion": "Hf", "by": "interstitial"}}, "method": {"name": "a search for hops in a learned potential, for the crystal as relaxed in r²SCAN", "program": "UPET 0.3.1, and the DFT code"}, "notes": ["The remaining notes are on the crystal's structure and ground state.", "The gap in r²SCAN is typically 20 to 30% too narrow, by our tests."], "structure": {"cell": {"a": 4.984, "c": 10.442}, "sites": [["Hf", "2a", 0, 0, 0], ["Hf", "4d", 0, 0.5, 0.25], ["Ge", "2b", 0, 0, 0.5], ["O", "8i", 0.1966, 0.1966, 0.1599], ["O", "8i", 0.2148, 0.2148, 0.4113]], "relaxed_in": "r²SCAN", "starting_structure": "a calculated one from the Materials Project"}, "ground_state": {"method": "r²SCAN", "program": "dft", "energy_above_hull_meV_per_atom": 12, "magnetic_order": "none"}, "notes_on_the_results": {"notes": ["No barrier is given for interstitial Hf, since the search in the learned potential failed to reach the saddle of a hop that may decide the barrier, and a second search, in PET-OMat, gave no sound path either. So DFT had no sound path to calculate. The search ran in the learned potential PET-MAD, in a supercell of 96 atoms that repeats every 10.0 Å, with the crystal's lattice held. The interstitial and its saddles were then relaxed again in a cell of 192 atoms (12.6 Å), whose energies are given. The potential has no notion of charge. The interstitial can rest in several forms. The lowest turned up only along one of the paths, and is at (0.03, 0.38, 0.49), with 6 O at 2.00 to 2.25 Å, 1 more O at 2.42 Å and 1 Ge at 2.50 Å. Form A, which is 0.87 eV lower, is at (0.00, 0.50, 0.50), with 8 O at 2.13 to 2.32 Å and 2 Ge at 2.76 Å. Those heights are against the first, which is the lowest in the cell of 96 atoms, but not in a larger one. Energies are counted from the interstitial's lowest form. The lowest hops are one in which 2 atoms move together, by 2.61 and 2.61 Å, with its saddle at 1.10 eV (2.14 in the smaller cell); one in which 2 atoms move together, by 2.50 and 2.49 Å, at 2.01 eV (2.91 in the smaller cell). Of 7 candidate hops, 2 were followed to a saddle. As the potential relaxes them, without DFT, the hops that it followed to a saddle cross the crystal along c at 1.10 eV, which fails a check and may be far off. That figure doesn't count as a value. Halfway along, and roughly relaxed by the potential in the smaller cell, one hop whose saddle wasn't reached lies at 0.27 eV (though its saddle is probably over 0.50). The search broke down there, so that is no result. Its band had its highest image at 45.52 eV when given up, which is no result either. The search was then repeated with PET-OMat as the potential. As the potential relaxes them, without DFT, the hops that it followed to a saddle cross the crystal along c at 1.05 eV, which fails a check and may be far off. That figure doesn't count as a value. Halfway along, and roughly relaxed by the potential in the smaller cell, one hop whose saddle wasn't reached lies at 1.53 eV. The search broke down there, so that is no result. Its band had its highest image at 25.87 eV when given up, which is no result either. Every barrier, place, length and energy here, but the perfect crystal's, comes from structures that the learned potential relaxed and DFT didn't. Fixed settings of the search for hops, unless a run says otherwise: BFGS relaxes the defect's forms to 0.015 eV/Å or for 150 steps, whichever comes first. Each hop is first relaxed halfway along, in up to 5 of the roomiest ways past the atoms in between. Only hops that may bear on a barrier, and a few more, get a band, by one of those ways. Another way gets one only if its middle lies below that band's top, so a lower way can be missed. A band starts with 5 to 9 images between its ends, and has springs of 1 eV/Å² and the improved tangent. FIRE moves it to 0.3 eV/Å or for 25 steps, and then, with its top image climbing and looser limits for the others, to 0.04 eV/Å or for 80 steps. A band that passes a resting place is split there. A top image that hasn't settled is then moved on its own, by BFGS. A hop is given up if its ends relax to other places, if over 0.12 eV/Å is left on its top image, or if an atom jumps over 2.2 Å between images. In a larger cell BFGS relaxes each form and saddle to 0.01 eV/Å or for 110 steps, with a saddle kept from moving along its band. Any band still running 120 minutes into the search is stopped, and so is any relaxation at 180 minutes. Within one search, any second potential only recalculates the energies, with no atom moved, and its figures aren't given here."]}, "run_times": {"this_calculation": ["The learned potential PET-MAD, relaxations and nudged elastic bands for an interstitial's hops, then single points of the smaller cell in PET-OMat (97 atoms, at least 2 paths, minima and saddles relaxed again with 193 atoms): 84 min on 16 vCPUs (Intel Xeon).", "The learned potential PET-OMat, relaxations and nudged elastic bands for an interstitial's hops, then single points of the smaller cell in PET-MAD (97 atoms, at least 2 paths, minima and saddles relaxed again with 193 atoms): 66 min on 16 vCPUs (AMD EPYC).", "Together these used 40 vCPU-hours."]}}